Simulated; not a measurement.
{"formula": "PdGe", "space_group": "Pnma", "property": "phonon spectrum", "method": {"name": "harmonic phonons by finite displacements in r²SCAN", "program": "The DFT code for the forces and phonopy 4.13 for the interpolation, with our own scripts for the force constants and sums", "known_error": "In our tests on crystals that r²SCAN makes metals without moments, the entropy at 298 K was typically 2% from the measured one and at worst 13% too low (13 crystals), the highest optical frequency at Γ, without any longitudinal shift, typically 4% and at worst 14% (14), and the zone's boundary wasn't tested."}, "notes": ["The force constants are from frozen waves at 8 distinct wavevectors, on a superlattice that is at least 7 Å across.", "The electrons are smeared by 0.15 eV, which weakens any anomaly that comes from the Fermi surface.", "On a superlattice under 10 Å across the displacements may be off by 5% or more, since it has few of the long waves on which they rest.", "The sums over the modes are given whether or not the crystal survives to each temperature, and leave out anharmonicity, thermal expansion and the electrons' part.", "The k-points can move a metal's low modes far: in our tests a denser mesh raised one by half in one metal, and made a large imaginary one real in another.", "An instability that the Fermi surface causes between the calculated wavevectors could be missed, as could a weak one to a uniform strain.", "The Debye temperature is that of a Debye spectrum with the same mean frequency, and can lie far from the usual one, which rests on the sound waves.", "The dispersion's lines are in the reciprocal axes of the conventional cell, and run from Γ up to the wave that doubles the primitive cell. A point with * is interpolated, which is least sure for the lowest branches, and can make a real mode imaginary. On a superlattice under 10 Å across, a low mode with * can be off by half or more, as one was in our test of HfVGe.", "Wavevectors q are in the reciprocal axes of the conventional cell."], "structure": {"cell": {"a": 5.764, "b": 3.572, "c": 6.27}, "sites": [["Pd", "4c", 0.0032, 0.25, 0.191], ["Ge", "4c", 0.1853, 0.25, 0.5786]], "relaxed_in": "r²SCAN", "starting_structure": "a measured one from the Crystallography Open Database"}, "values": {"has_imaginary_modes": false, "highest_frequency_cm-1": 236, "optical_frequencies_at_gamma_cm-1": [85, 92, 109, 111, 114, 120, 121, 135, 156, 156, 159, 164, 168, 171, 179, 183, 188, 210, 224, 225, 236], "frequencies_at_zone_boundary_cm-1": {"q = (0, 0, 1/2)": [57, 57, 72, 72, 102, 102, 112, 112, 119, 119, 132, 132, 160, 160, 162, 162, 180, 180, 182, 182, 221, 221, 232, 232], "q = (1/2, 0, 0)": [69, 69, 76, 76, 96, 96, 98, 98, 125, 125, 137, 137, 164, 164, 167, 167, 169, 169, 180, 180, 215, 215, 228, 228], "q = (0, 1/2, 1/2)": [74, 74, 77, 77, 107, 107, 119, 119, 123, 123, 138, 138, 148, 148, 154, 154, 198, 198, 213, 213, 220, 220, 221, 221], "q = (0, 1/2, 0)": [77, 77, 92, 92, 105, 105, 107, 107, 115, 115, 123, 123, 159, 159, 161, 161, 202, 202, 205, 205, 214, 214, 224, 224], "q = (1/2, 0, 1/2)": [79, 79, 80, 80, 81, 81, 88, 88, 137, 137, 143, 143, 165, 165, 168, 168, 171, 171, 175, 175, 215, 215, 231, 231], "q = (1/2, 1/2, 0)": [81, 81, 81, 81, 109, 109, 109, 109, 129, 129, 129, 129, 144, 144, 144, 144, 202, 202, 202, 202, 217, 217, 217, 217], "q = (1/2, 1/2, 1/2)": [81, 81, 81, 81, 105, 105, 105, 105, 121, 121, 121, 121, 151, 151, 151, 151, 207, 207, 207, 207, 216, 216, 216, 216]}, "dispersion_cm-1": {"(ζ, 0, 0)": {"ζ = 0": [0, 0, 0, 85, 92, 109, 111, 114, 120, 121, 135, 155, 156, 159, 164, 168, 171, 179, 183, 188, 210, 225, 225, 236], "ζ = 1/8*": [20, 21, 33, 86, 91, 108, 110, 111, 118, 121, 136, 155, 156, 159, 166, 169, 170, 178, 184, 185, 210, 225, 225, 234], "ζ = 1/4*": [39, 41, 64, 86, 88, 103, 106, 109, 111, 123, 137, 156, 158, 160, 164, 169, 173, 175, 178, 183, 210, 223, 226, 231], "ζ = 3/8*": [56, 59, 79, 88, 92, 92, 101, 104, 111, 128, 134, 151, 159, 162, 165, 170, 170, 171, 177, 182, 211, 220, 227, 229], "ζ = 1/2": [69, 69, 76, 76, 96, 96, 98, 98, 125, 125, 137, 137, 164, 164, 167, 167, 169, 169, 180, 180, 215, 215, 228, 228]}, "(0, ζ, 0)": {"ζ = 0": [0, 0, 0, 85, 92, 109, 111, 114, 120, 121, 135, 155, 156, 159, 164, 168, 171, 179, 183, 188, 210, 225, 225, 236], "ζ = 1/8*": [29, 32, 49, 88, 91, 103, 111, 115, 120, 126, 130, 147, 149, 157, 165, 172, 182, 186, 186, 187, 209, 223, 225, 234], "ζ = 1/4*": [58, 61, 85, 87, 93, 94, 112, 114, 119, 122, 132, 138, 142, 147, 167, 180, 187, 193, 194, 199, 207, 219, 224, 229], "ζ = 3/8*": [79, 81, 83, 88, 93, 100, 111, 112, 119, 120, 127, 129, 148, 150, 167, 170, 197, 200, 204, 204, 210, 215, 224, 225], "ζ = 1/2": [77, 77, 92, 92, 105, 105, 107, 107, 115, 115, 123, 123, 159, 159, 161, 161, 202, 202, 205, 205, 214, 214, 224, 224]}, "(0, 0, ζ)": {"ζ = 0": [0, 0, 0, 85, 92, 109, 111, 114, 120, 121, 135, 155, 156, 159, 164, 168, 171, 179, 183, 188, 210, 225, 225, 236], "ζ = 1/8*": [15, 20, 31, 82, 94, 108, 108, 114, 120, 123, 135, 154, 154, 157, 166, 168, 174, 179, 183, 186, 211, 226, 226, 235], "ζ = 1/4*": [30, 39, 59, 76, 96, 100, 107, 116, 120, 126, 134, 145, 154, 158, 166, 167, 178, 180, 182, 183, 212, 227, 228, 233], "ζ = 3/8*": [44, 56, 68, 80, 94, 99, 105, 117, 120, 129, 130, 134, 156, 160, 164, 165, 180, 180, 181, 183, 216, 225, 230, 233], "ζ = 1/2": [57, 57, 72, 72, 102, 102, 112, 112, 119, 119, 132, 132, 160, 160, 162, 162, 180, 180, 182, 182, 221, 221, 232, 232]}}, "density_of_states": {"bin_width_cm-1": 20, "percent_of_modes": [0, 0, 2, 8, 13, 13, 13, 12, 9, 9, 13, 8]}, "mean_frequency_cm-1": 146, "mean_frequency_by_element_cm-1": {"Pd": 129, "Ge": 163}, "debye_temperature_of_the_mean_frequency_K": 280, "widest_gap_cm-1": 0, "zero_point_energy_meV_per_atom": 27.1, "vibrational_free_energy_meV_per_atom": {"50 K": 27, "100 K": 22, "200 K": 2, "298 K": -31, "600 K": -173, "1000 K": -421}, "vibrational_entropy_J_per_K_mol_atoms": {"50 K": 3.6, "100 K": 12.6, "200 K": 26.7, "298 K": 36.0, "600 K": 53.0, "1000 K": 65.7}, "isochoric_heat_capacity_J_per_K_mol_atoms": {"50 K": 8.2, "100 K": 17.3, "200 K": 22.6, "298 K": 23.8, "600 K": 24.7, "1000 K": 24.8}, "isochoric_specific_heat_at_298_K_J_per_g_K": 0.266, "mean_on_site_force_constant_N_per_m": {"Pd": 118, "Ge": 124}, "rms_displacement_along_one_axis_at_298_K_Å": {"Pd": 0.08, "Ge": 0.079}, "rms_displacement_along_one_axis_at_0_K_Å": {"Pd": 0.038, "Ge": 0.04}, "rms_displacement_by_axis_at_298_K_Å": {"Pd": {"a": 0.075, "b": 0.089, "c": 0.076}, "Ge": {"a": 0.079, "b": 0.079, "c": 0.079}}}, "measured": ["Measured: Debye temperature 299 K (orthorhombic MnP-type, ceramic, calorimetric, low-temperature specific heat fit below 6 K)."], "ground_state": {"method": "r²SCAN", "program": "dft", "energy_above_hull_meV_per_atom": 0, "magnetic_order": "none"}, "notes_on_the_results": {"notes": ["The zone's boundary is listed only where a wave doubles the cell. The softest mode there has 62% of its kinetic energy on Pd and 38% on Ge, and moves the atoms mostly along b.", "The spectrum has no gap wider than 6 cm⁻¹."]}, "run_times": {"this_property": ["r²SCAN single point (8 atoms, 720 k-points): 25 s on 4 vCPUs (AMD EPYC).", "r²SCAN single point, 32 runs: from 19 s (8 atoms, 720 k-points) to 50 s (16 atoms, 360 k-points) on 16 vCPUs (AMD EPYC), summing to 21 min.", "phonopy, phonon spectrum and thermal properties from given force constants (8 atoms): 2 s on 4 vCPUs (AMD EPYC).", "phonopy, phonon density of states from given force constants (8 atoms): 2 s on 4 vCPUs (AMD EPYC).", "phonopy, phonon dispersion from given force constants (8 atoms): 2 s on 4 vCPUs (AMD EPYC).", "Together these used 5.5 vCPU-hours."]}}